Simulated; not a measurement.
{"formula": "ZnInGaO4", "space_group": "R3m", "property": "self-trapping of a carrier as a small polaron", "of": {"carrier": "electron"}, "method": {"name": "r²SCAN supercell at one k-point, searched from several distortions in PBEsol, with the carrier's self-interaction avoided by taking its energy from an orbital of the distorted, neutral cell and its forces from a run with a twentieth of it", "program": "VASP 6.6.1, with our DFT code for the permittivities", "known_error": "In 34 cases in oxides and halides, of which only three were free holes, it agreed with measurement on whether a carrier traps itself."}, "notes": ["A starting distortion around a single atom was calculated for In and Ga, and for no other element.", "Only a few of the crystal's bonds and sites were distorted, so a trap elsewhere isn't ruled out.", "The remaining notes are on the crystal's structure and ground state.", "The gap of an oxide of Zn, Cd, In or tetravalent Sn in r²SCAN is often half the real one."], "values": {"trapping_energy_eV": 0.0}, "structure": {"cell": {"a": 3.311, "c": 25.764}, "sites": [["Zn", "3a", 0, 0, 0], ["In", "3a", 0, 0, 0.2157], ["Ga", "3a", 0, 0, 0.4316], ["O", "3a", 0, 0, 0.0977], ["O", "3a", 0, 0, 0.3553], ["O", "3a", 0, 0, 0.5074], ["O", "3a", 0, 0, 0.9235]], "relaxed_in": "r²SCAN", "starting_structure": "a calculated one from the Materials Project"}, "ground_state": {"method": "r²SCAN", "program": "our DFT code", "energy_above_hull_meV_per_atom": 22, "magnetic_order": "none"}, "notes_on_the_results": {"notes": ["The supercell has 63 atoms, and its images lie 9.9 Å apart. In that cell, at one mean-value k-point, away from Γ, VASP relaxed three starting distortions with PBEsol, in which none bound the electron, and then the likeliest of them with r²SCAN. In r²SCAN, at that k-point, the undistorted cell's lowest empty orbital is 50% on O, 21% on In, 19% on Ga and 10% on Zn, counting only what lies within spheres about the atoms, which would miss much of it if it is s-like.", "No self-trapped electron was found. From the likeliest starting structure it spread too far to count as localised in both functionals, even when the forces that it exerts on the atoms were artificially increased. So the trapping energy is given as 0. A large polaron, wider than the cell, isn't ruled out."]}, "run_times": {"this_property": ["Our DFT code, r²SCAN single point (7 atoms, 121 k-points): 4 s on 4 vCPUs (AMD EPYC).", "Our DFT code, r²SCAN DFPT Γ-point phonons, permittivity and Born charges with their ground state (7 atoms, 256 k-points, 256-point k-mesh for the density and further k-points of its own for the field's response): 15 s on 16 vCPUs (AMD EPYC).", "pydefect, finite-size charge corrections: 2 s on 4 vCPUs (AMD EPYC)."]}}